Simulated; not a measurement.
{"material": "amorphous Hf₈₄Mg₁₆ oxynitride with 21% N", "nominal_atomic_percent": {"Hf": 31.52, "Mg": 6.0, "N": 13.12, "O": 49.36}, "how_its_cells_were_made": "The learned potential PET-MAD-S 1.6 cooled 6 melts of about 101 atoms (starting temperature 4200 to 4500 K) at 93 to 300 K/ps, with its pressure corrected to DFT's, to 45% of their starting temperature, and then to 300 K in a few ps. VASP, in r²SCAN+rVV10 without spin, then relaxed each glass's atoms and volume at 0 K. Springs kept the hot anions from pairing. So fast a quench leaves more disorder than a real glass has, and the composition may really crystallise or unmix.", "cell": "Number 4 of 6. One cell's values scatter about the glass's.", "atoms_in_the_cell": {"Hf": 33, "Mg": 6, "N": 14, "O": 51}, "structure": {"method": "A learned potential's quench, last relaxed in r²SCAN+rVV10 by our DFT code.", "cubic_cell_side_angstrom": 10.902, "positions_angstrom": {"Hf": [[5.21, 5.06, 10.03], [6.64, 6.25, 7.58], [9.85, 2.34, 4.68], [1.1, 5.35, 8.92], [8.34, 9.18, 10.45], [5.27, 8.22, 0.01], [2.62, 10.88, 8.53], [7.36, 3.06, 7.75], [4.11, 6.55, 4.51], [3.26, 7.76, 8.49], [3.74, 4.72, 7.06], [0.52, 8.69, 9.87], [5.75, 9.81, 7.83], [8.48, 0.75, 2.07], [9.64, 5.06, 6.46], [8.99, 8.48, 7.38], [2.09, 1.57, 3.43], [10.6, 4.06, 1.13], [9.39, 7.58, 4.56], [5.41, 1.03, 10.29], [1.32, 5.16, 3.73], [3.62, 9.67, 5.05], [4.64, 1.43, 6.25], [7.56, 0.16, 5.22], [2.22, 6.86, 1.12], [1.07, 7.46, 6.4], [0.5, 9.93, 2.66], [0.6, 10.73, 6.13], [6.78, 8.56, 3.12], [7.41, 3.26, 0.43], [7.59, 4.96, 3.27], [4.55, 4.67, 2.05], [2.95, 3.02, 10.87]], "Mg": [[2.89, 10.16, 0.61], [5.36, 0.98, 2.47], [1.38, 2.65, 7.01], [9.66, 6.92, 1.72], [8.88, 6.02, 9.68], [0.19, 0.97, 0.22]], "N": [[4.89, 0.68, 8.17], [0.52, 5.8, 1.91], [8.23, 6.83, 6.24], [5.12, 3.13, 10.86], [5.15, 7.01, 9.13], [3.08, 5.96, 2.83], [1.81, 7.06, 9.97], [10.46, 8.87, 5.97], [8.01, 6.91, 3.11], [0.06, 6.18, 5.06], [5.68, 4.33, 7.97], [2.41, 6.23, 7.47], [1.6, 9.05, 7.91], [1.71, 10.34, 4.23]], "O": [[3.89, 9.43, 9.64], [9.57, 0.55, 5.71], [1.2, 8.73, 1.1], [4.96, 8.4, 3.94], [8.1, 1.77, 3.87], [1.69, 0.54, 1.74], [9.03, 4.34, 4.5], [3.27, 5.07, 0.35], [8.0, 9.16, 4.61], [6.87, 1.28, 0.98], [4.68, 10.88, 0.96], [9.48, 10.43, 0.74], [6.5, 9.92, 9.79], [7.33, 2.13, 9.47], [6.61, 1.94, 6.2], [2.71, 4.01, 8.97], [2.93, 0.12, 6.43], [3.26, 2.96, 2.18], [9.71, 9.55, 8.99], [2.9, 4.94, 5.15], [7.77, 7.62, 8.88], [7.0, 8.64, 1.09], [0.97, 0.97, 7.83], [6.86, 10.67, 3.12], [8.27, 4.92, 7.99], [3.73, 8.3, 1.16], [3.27, 1.24, 10.09], [5.55, 10.51, 5.67], [9.61, 7.63, 10.81], [4.28, 8.77, 6.94], [10.42, 4.88, 10.2], [9.29, 2.31, 0.98], [0.54, 3.3, 3.21], [9.12, 3.01, 6.54], [5.61, 5.42, 3.71], [4.01, 1.03, 4.07], [3.3, 2.83, 6.58], [2.6, 7.9, 5.1], [6.42, 3.6, 2.22], [10.18, 8.43, 2.92], [5.44, 6.21, 0.88], [10.52, 6.77, 7.99], [0.4, 4.27, 7.31], [7.21, 4.95, 10.27], [0.93, 1.83, 5.23], [1.29, 10.51, 10.17], [8.7, 4.73, 1.55], [0.97, 2.77, 0.21], [5.08, 6.18, 6.28], [7.64, 9.98, 7.11], [10.3, 0.7, 3.08]]}}, "density": {"method": "The volume that VASP's r²SCAN+rVV10 gave after the learned potential's quench.", "known_error": "It was 4% from the measured density (root mean square) in 45 oxide glasses and dense films.", "g_per_cm3": 9.03}, "thermal_conductivity": {"method": "Calculated by the harmonic theory of Allen and Feldman, in r²SCAN+rVV10 without spin, by our plane-wave PAW DFT code. That relaxed the cell's atoms again at its volume, to 0.003 eV/Å, and found its force constants by perturbation theory, at 500 eV and Γ. They were interpolated to 4×4×4 wavevectors, with the long-ranged forces of the Born charges. A mode's diffusivity sums its couplings to the others by the heat flux, and we gave that sum's delta function a Gaussian's standard deviation of 1.1 meV, which is four spacings of the lower half of the modes. The modes have Bose–Einstein statistics, and the structure is frozen at every temperature. Anharmonicity, the long free paths of sound waves, any electrons' heat and a film's interfaces are left out.", "known_error": "It usually reads low, and it failed its check on films. For about 55 bulk oxide glasses at room temperature, it gave a median 0.8 of the measured value, and 0.65 to 1.1 for eight in ten. About a quarter of those were measured as diffusivities, which we multiplied by our own heat capacities. For 19 oxide and nitride films the median was 0.8 too, but that range was 0.5 to 1.6, and it predicted the changes between one laboratory's films no better than assuming none. In–Zn and In–Ga–Zn oxides read 0.45 to 0.75, and no oxide of Hf or Zr could be checked. Other temperatures are nearly unchecked, and the cold values can be much lower still, as Si₃N₄'s was at 100 K.", "cautions": ["Some of these results are doubtful; see the notes after them."], "at_300_k_w_per_m_k": 0.841, "along_x_y_and_z_at_300_k_w_per_m_k": [0.903, 0.784, 0.835], "by_temperature_w_per_m_k": {"100 K": 0.412, "150 K": 0.57, "200 K": 0.691, "250 K": 0.778, "300 K": 0.841, "400 K": 0.918, "500 K": 0.961, "600 K": 0.987}, "notes_on_the_results": {"cautions": ["In this cell, the Bragg reflections are near or over our limit for a glass, so there may be some crystalline order."]}}, "dielectric_response": {"method": "Perturbation theory in r²SCAN+rVV10 by our DFT code, on a shifted 2×2×2 mesh, with the ions' part from the harmonic modes at Γ. One soft mode can dominate that part in a cell.", "known_error": "These weren't themselves checked against measurements. In 356 oxide cells both constants were a median 2% above those of a method in VASP, whose static constant erred by about 25% against measured oxides. That one was 1.6 to 1.8 times too high for five of nine films with much La or Zr, and only 0.4 to 0.6 of the four highest measured constants, those of Nb₂O₅, SrTa₂O₆, LaLuO₃ and a bismuth borate.", "electronic_dielectric_constant": 4.85, "static_dielectric_constant": 20.7, "mean_born_charges_e": {"Hf": 4.84, "Mg": 2.26, "N": -3.18, "O": -2.53}}, "notes_on_the_results": {"remarks": ["1 of the 6 melts showed Bragg peaks at first, and ended amorphous only when cooled again, faster."]}, "run_times": ["r²SCAN+rVV10 relaxation, perturbation theory with a field and Allen–Feldman sums in our DFT code (104 atoms): 852 s on 16 vCPUs (AMD EPYC)."]}